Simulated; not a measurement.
{"formula": "Ba2BiFeS5", "space_group": "Pnma", "property": "relaxed structure and ground state", "method": {"name": "revPBE+D3", "program": "dft", "in_general": "The crystal is relaxed with density functional theory in a plane-wave PAW code, using revPBE+D3, with spin. That is revPBE, a GGA functional, with the D3(BJ) correction for dispersion forces. DFT starts from a learned potential's guess (PET-MAD or PET-OMat) where that lies near the starting structure, and from the starting structure too where the guess goes far. A few collinear magnetic orders are tried wherever a moment survives, and the relaxation keeps the starting symmetry unless such an order lowers it. All this is at 0 K, for perfectly ordered crystals, without zero-point energy, spin–orbit coupling or a Hubbard U.", "caveats": ["Spin–orbit coupling, which is left out, may narrow or close this gap. In our tests on 266 insulators with bismuth, pooled over methods from PBE and r²SCAN to hybrids and G₀W₀, it took 0.45 eV off the gap in the median, and up to 1.7."]}, "structure": {"cell": {"a": 11.945, "b": 8.918, "c": 8.51}, "sites": [["Ba", "8d", 0.1784, 0.0129, 0.1102], ["Bi", "4c", 0.4896, 0.25, 0.9482], ["Fe", "4c", 0.4054, 0.25, 0.3303], ["S", "4c", 0.005, 0.25, 0.952], ["S", "4c", 0.2219, 0.25, 0.3846], ["S", "4c", 0.2825, 0.25, 0.8634], ["S", "8d", 0.0536, 0.5474, 0.683]], "relaxed_in": "revPBE+D3", "starting_structure": "a measured one from the Crystallography Open Database", "before_relaxation": {"space_group": "Pnma", "cell": {"a": 12.121, "b": 8.913, "c": 8.837}, "sites": [["Ba", "8d", 0.1774, 0.0089, 0.1166], ["Bi", "4c", 0.4827, 0.25, 0.9673], ["Fe", "4c", 0.4052, 0.25, 0.3279], ["S", "4c", 0.0054, 0.25, 0.963], ["S", "4c", 0.2249, 0.25, 0.3835], ["S", "4c", 0.2854, 0.25, 0.8737], ["S", "8d", 0.0552, 0.5457, 0.6815]]}}, "values": {"volume_Å3_per_atom": 25.18, "density_g_per_cm3": 5.13, "formation_energy_eV_per_atom": -1.286, "band_gap_eV": 0.76, "least_direct_gap_eV": 0.78, "magnetic_order": "antiferromagnetic", "net_spin_moment_μB_per_formula_unit": 0.0, "largest_atomic_spin_moment_μB": 3.22}, "measured": ["Measured at an unlisted temperature: a = 12.121 Å, b = 8.913 Å and c = 8.837 Å (Geng et al., Inorganic Chemistry, 2011; COD 4324723). The relaxed volume is 5.0% smaller. In the measured cell, the relaxed fractional coordinates put every atom within 0.19 Å of its measured place."], "notes_on_the_results": {"notes": ["Relaxed Ba₂BiFeS₅: space group Pnma, 36 atoms in the primitive cell, 25.18 Å³ per atom, 5.13 g/cm³", "Neighbours: Ba has 8 S at 3.19 to 3.30 Å [1 more S at 3.97 Å]. Bi has 7 S at 2.58 to 3.41 Å and 1 Fe at 3.40 Å. Fe has 4 S (1 at 2.20, 1 at 2.24 and 2 at 2.25 Å) [FeS₄ tetrahedron]. S1 and S2 have 1 Fe at 2.20 to 2.24 Å, 4 Ba at 3.19 to 3.26 Å and 1 Bi at 3.12 to 3.41 Å. S3 has 1 Bi at 2.58 Å and 4 Ba (2 at 3.22 and 2 at 3.23 Å). S4 has 1 Fe at 2.25 Å, 2 Bi at 2.74 and 2.98 Å and 2 Ba at 3.28 and 3.30 Å. The shortest Ba–Fe distance is 3.49 Å.", "Formation energy: −1.286 eV per atom, from bcc Ba (space group Im-3m), rhombohedral Bi (space group R-3m), ferromagnetic bcc Fe (space group Im-3m) and orthorhombic S₈ (space group Fddd).", "Magnetism: antiferromagnetic, with no net moment. Spins are opposed in all of the Fe–Fe pairs at 5.77 Å and in half at 6.13 Å. The moments within atomic spheres, whose radii are about 0.4 of each atom's shortest bond and so grow with it, are Fe ±3.22, S1 ±0.18, S2 ±0.15, S4 ±0.13 μB.", "This is the lowest state found from ten collinear starts. On the structure relaxed from parallel spins, rougher runs with fewer k-points give the states these energies in meV per Fe, by the share of Fe–Fe pairs that are opposed: this order (all at 5.79 Å and half at 6.12 Å), −41; half at 5.79 Å and half at 6.12 Å, −37; none at 5.79 Å and half at 6.12 Å, −31; all at 5.79 Å and none at 6.12 Å, −30; parallel, 0. With each relaxed and with the full k-points, this state lies 41 meV per Fe below parallel spins. The list leaves out further states, from −29 up.", "Band gap (revPBE+D3): 0.76 eV, indirect. The least direct gap is 0.78 eV. That is in the zone of the magnetic cell, which is twice as large as the crystal's primitive cell and folds its bands. Spin–orbit coupling, which is left out, may narrow or close this gap. In our tests on 266 insulators with bismuth, pooled over methods from PBE and r²SCAN to hybrids and G₀W₀, it took 0.45 eV off the gap in the median, and up to 1.7."]}, "run_times": {"this_calculation": ["The learned potential PET-OMat, first guess at the structure, which DFT may not use (36 atoms): 11 s on 4 vCPUs (AMD EPYC).", "revPBE+D3 single point, 3 runs (36 atoms): from 24 s (3×3×3 k-mesh, light settings) to 2.3 min (18 k-points, spin-polarised) on 4 vCPUs (Intel Xeon), summing to 3.4 min.", "revPBE+D3 single point, 12 runs (spin-polarised): from 15 s (36 atoms, 3×3×3 k-mesh, light settings) to 77 s (72 atoms, 32 k-points) on 16 vCPUs, summing to 7.2 min.", "revPBE+D3 relaxation, 2 runs (spin-polarised): 37 s (36 atoms, 24 k-points, 7 steps) and 1.7 min (72 atoms, 12 k-points, 6 steps) on 16 vCPUs.", "revPBE+D3 single point with band energies, 2 runs (72 atoms, 32 k-points, spin-polarised): 3.0 min (bands at 34 k-points) and 9.7 min (bands at 59 k-points) on 16 vCPUs (Intel Xeon).", "s-dftd3, D3 dispersion energies at several volumes (36 atoms): 1 s on 4 vCPUs (AMD EPYC).", "Together these used 6.2 vCPU-hours."]}}